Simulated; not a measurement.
{"material": "P4/mmm NbIr(101) on P6₃/mmc Hf₃Al₃C₅(0001)", "family": "joints between two conductors", "design": {"substrate": "Hf3Al3C5", "film": "NbIr", "fit": 1}, "method": "One abrupt interface between two stoichiometric slabs in vacuum, at 0 K, with the film strained to the substrate. Indices are on the axes of each space group's standard setting. Each crystal was relaxed beforehand in r²SCAN+rVV10 in VASP. The learned potential PET-MAD ranked its faces and endings, and with D3 chose the arrangement, and but for magnetic metals and some other magnets set the film's thinning and inner displacements and each slab's far face, which DFT holds as they are. r²SCAN+rVV10 in our DFT code (PAW, 480 eV, dipole correction) relaxed up to 6 Å on each side of the interface, and the same atoms of each slab alone, for up to three pairs of endings. The values are those of the pair with the highest work of separation less the cost of its two cuts, which is the potential's less what the bare slabs gain in DFT.", "check_against_measurements": {"summary": "The works were compared with published values for 30 pairs. The 6 pairs of solid elements, whose values rest on estimated surface energies, were 0.27 J/m² off (root mean square), but the 24 of a metal on a carbide, nitride or boride, mostly measured as liquid drops and then raised by 28% (the median by which the solid metals' calculated surface energies exceed their liquids' measured surface tensions), were 1.3 J/m² too high on average, and their differences hardly beat predicting none (1.15 against 1.26 J/m²). The work functions of 41 faces, nearly all of elements, were 0.31 eV off, and 0.11 eV too low on average. Works between other compounds, and the distance, are unchecked. About a fifth of the library was added after this comparison: most of its magnets, ordered alloys and semimetals, every crystal of over 24 atoms, and those with Pr, Nd or a noble gas.", "properties": {"work of separation": {"bar": "missed, with an error in a change of 1.18 J/m², against a bar of 0.45 and 1.44 for predicting no change", "least_change_taken_as_resolved": "1.45 J/m²"}, "contact potential": {"bar": "missed, with an error in a change of 0.41 eV, against a bar of 0.30 and 0.82 for predicting no change", "least_change_taken_as_resolved": "0.45 eV"}}}, "warnings": ["Nothing tests how far the two crystals would react in time, or whether this interface could be grown. Other faces, endings or oxygen contents can give very different values."], "caution": "Some of these results are doubtful; see the notes after them.", "substrate": {"formula": "Hf3Al3C5", "space_group": "P6_3/mmc", "lattice_lengths_A": [3.312, 3.312, 27.327], "face": "(0001)", "cells_in_the_ending": 1, "outer_planes_before_relaxing": "Al, C at 0.7 Å, Hf at 2.2 Å", "on_the_relaxed_bare_face": "each element's outermost atom lies at a depth of 0.0 Å for Al, 0.6 Å for C and 2.2 Å for Hf", "bare_work_function_eV": 3.27}, "film": {"formula": "NbIr", "space_group": "P4/mmm", "lattice_lengths_A": [2.853, 2.853, 3.857], "face": "(101)", "cells_in_the_ending": 1, "outer_planes_before_relaxing": "NbIr, NbIr at 2.3 Å", "on_the_relaxed_bare_face": "each element's outermost atom lies at a depth of 0.0 Å for Nb and 0.1 Å for Ir", "note": "The lattice lengths are the unstrained crystal's, and the bare levels the strained film's.", "bare_work_function_eV": 4.43}, "fit": "2 cells of NbIr(101) on 3 of Hf₃Al₃C₅(0001), with [11-1] along [1-100], in 28.5 Å² and 57 atoms; the film is strained by +3.6% and +0.5% in the plane and −2.0% along its normal", "values": {"work_of_separation_J_per_m2": 3.85, "shortest_distance_across_A": 2.41, "contact_potential_eV": 1.16}, "standard_errors": {}, "definitions": {"work_of_separation_J_per_m2": "The energy to part the interface into two relaxed slabs, with the film still strained.", "shortest_distance_across_A": "The shortest distance between an atom of the substrate and one of the film.", "contact_potential_eV": "The film's work function less the substrate's, on the bare faces that join."}, "search": ["the learned potential PET-MAD, with D3's dispersion, relaxed 32 placings of 2 pairs of endings, and has a work of separation of 4.04 J/m² for this one", "Hf₃Al₃C₅ ends, before relaxing and in one cell of its face, in Al, C at 0.7 Å, Hf at 2.2 Å", "NbIr ends, before relaxing and in one cell of its face, in NbIr, NbIr at 2.3 Å", "NbIr's (101) is (111) on the fcc-like axes that are often used for it"], "other_endings": ["in the same DFT with Hf₃Al₃C₅ ending in AlC, Al at 2.0 Å, C at 2.7 Å, which ranks 1.10 J/m² behind: contact potential +0.13 eV and work of separation 2.80 J/m², with a bare work function of 4.30 eV for Hf₃Al₃C₅ and Nb–C nearest across (its joined cell's furthest atom, of Ir, moved 1.39 Å; less sure, for a rearranged joined cell)"], "bonding": "shortest distance across 2.41 Å (Ir–Al, the film's atom first); contacts within 1.17 times their covalent radii and 0.7 Å of both atoms' shortest: Ir–Al 10.5 per nm² at 2.41–2.75 Å, Nb–Al 14.0 per nm² at 2.81–2.98 Å", "structure": {"cell_A": [[0.0, 5.737, 0.0], [-4.968, -2.868, 0.0], [0.0, 0.0, 40.32]], "symbols": "Al C Al C Hf C Hf C Hf C Al Al C Al C Hf C Hf C Hf C Al Al C Al C Hf C Hf C Hf C Al Nb Ir Nb Ir Nb Ir Nb Ir Nb Ir Nb Ir Nb Ir Nb Ir Nb Ir Nb Ir Nb Ir Nb Ir", "substrate_atoms": 33, "positions_from_the_learned_potential_A": [[-3.32, -0.0, 7.35], [-1.66, 0.95, 7.57], [-1.65, 0.96, 9.53], [-3.31, 0.0, 10.44], [-3.31, 1.91, 11.82], [-1.66, 0.96, 13.12], [-3.31, 0.0, 14.46], [-3.31, 1.92, 15.8], [-1.66, 0.96, 17.11], [-3.3, 0.04, 18.56], [-3.26, 2.03, 19.36], [-0.0, 5.73, 7.35], [-3.31, 3.82, 7.57], [-3.31, -1.91, 9.53], [-4.97, -2.87, 10.44], [-0.0, 1.91, 11.82], [-3.31, -1.91, 13.12], [-0.0, 5.74, 14.46], [-4.96, -0.96, 15.81], [-3.31, 3.82, 17.06], [-0.03, 5.71, 18.58], [-4.97, -0.94, 19.37], [-1.66, 2.87, 7.35], [-0.0, 3.82, 7.57], [-4.97, 0.96, 9.53], [-1.66, 2.87, 10.44], [-1.66, 4.78, 11.82], [0.0, 3.82, 13.12], [-1.65, 2.87, 14.46], [-1.66, -0.96, 15.8], [-0.0, 3.83, 17.11], [-1.65, 2.86, 18.38], [-1.75, 4.67, 19.36], [-2.7, 0.57, 32.97], [-0.22, 2.0, 32.87], [-1.35, 2.9, 30.66], [-1.32, 0.08, 30.77], [-0.45, 4.46, 28.43], [-0.45, 1.59, 28.43], [-2.06, 1.68, 26.18], [-4.54, 0.24, 26.18], [-1.17, 3.25, 23.94], [-1.2, 0.34, 23.9], [-2.82, 0.46, 21.63], [-0.24, 2.01, 21.77], [-0.21, 4.87, 32.97], [-2.7, 3.43, 32.87], [-3.83, -1.4, 30.66], [-3.81, 1.52, 30.77], [-2.94, 0.16, 28.43], [-2.94, 3.03, 28.43], [-4.54, 3.11, 26.18], [-2.06, 4.55, 26.18], [-3.64, -1.12, 23.93], [-3.66, 1.75, 23.85], [-0.14, 5.07, 21.66], [-2.62, 3.42, 21.62]], "relaxed_positions_A": [[-3.32, -0.0, 7.35], [-1.66, 0.95, 7.57], [-1.65, 0.96, 9.53], [-3.31, 0.0, 10.44], [-3.31, 1.91, 11.82], [-1.66, 0.96, 13.12], [-3.31, -0.0, 14.45], [-3.31, 1.91, 15.81], [-1.66, 0.96, 17.09], [-3.3, 0.03, 18.58], [-3.26, 2.01, 19.36], [-0.0, 5.73, 7.35], [-3.31, 3.82, 7.57], [-3.31, -1.91, 9.53], [-4.97, -2.87, 10.44], [-0.0, 1.91, 11.82], [-3.31, -1.91, 13.12], [-0.0, 5.73, 14.46], [-4.97, -0.96, 15.82], [-3.3, 3.81, 17.06], [-0.02, 5.7, 18.61], [-4.97, -0.94, 19.38], [-1.66, 2.87, 7.35], [-0.0, 3.82, 7.57], [-4.97, 0.96, 9.53], [-1.66, 2.87, 10.44], [-1.66, 4.78, 11.82], [0.0, 3.82, 13.12], [-1.66, 2.86, 14.44], [-1.66, -0.96, 15.81], [-0.01, 3.82, 17.09], [-1.65, 2.85, 18.41], [-1.74, 4.67, 19.36], [-2.66, 0.69, 32.96], [-0.18, 2.12, 32.86], [-1.31, 3.02, 30.65], [-1.29, 0.2, 30.76], [-0.42, 4.58, 28.43], [-0.42, 1.71, 28.43], [-2.02, 1.8, 26.18], [-4.51, 0.36, 26.18], [-1.15, 3.33, 23.98], [-1.19, 0.41, 23.89], [-2.87, 0.42, 21.64], [-0.27, 2.05, 21.78], [-0.18, 4.99, 32.96], [-2.67, 3.55, 32.86], [-3.8, -1.28, 30.65], [-3.77, 1.64, 30.76], [-2.9, 0.28, 28.43], [-2.9, 3.14, 28.43], [-4.51, 3.23, 26.18], [-2.02, 4.67, 26.18], [-3.65, -1.08, 23.92], [-3.62, 1.84, 23.86], [-0.16, 5.12, 21.67], [-2.63, 3.41, 21.65]], "largest_force_eV_per_A": 0.032}, "notes_on_the_results": {"warnings": ["Hf₃Al₃C₅ has few states at its Fermi level, which its faces, strain or doping can therefore move, and it's calculated without spin–orbit coupling."]}, "run_times": ["structure search with the learned potential PET-MAD and D3 (57 atoms): 130 s on 16 vCPUs (AMD EPYC).", "r²SCAN+rVV10 relaxation of a slab in our DFT code, 5 runs (24 to 57 atoms): 69 to 250 s each on 16 vCPUs (Intel Xeon).", "r²SCAN+rVV10 single point of a slab in our DFT code, 2 runs (57 atoms): 335 to 446 s each on 60 vCPUs (Intel Xeon).", "r²SCAN+rVV10 single point of a slab in our DFT code, 3 runs (24 to 33 atoms): 127 to 167 s each on 16 vCPUs (Intel Xeon)."]}